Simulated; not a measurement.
{"series": "Ti on La's site in different crystals", "what_changes": "the host, in order of its band gap", "about": "These values are gathered from the members' own records, and the series may have further members that aren't given here. A pair of members is compared in the methods that have both. The methods disagree on it if two put it in opposite orders, each by more than any stated margin, and it's otherwise too close to tell if one is within that margin. Signs are counted likewise. A percentage is null where the mean size is within the margin. Agreement between methods doesn't show that they're right.", "quantities": [{"quantity": "the donor level, at which it stops being positive, in eV below the conduction-band bottom", "methods_and_checks": ["Each member is one guest atom in a supercell at one k-point, corrected for the cell's size, and usually by a larger cell in r²SCAN, which in narrow gaps has four. With VASP its structures were searched for in PBEsol and relaxed in r²SCAN, with rVV10 where that is named. The hybrids HSE06 and DD-RSH-CAM, in our DFT code, start mainly from those and from each other's, and r²SCAN's levels are set against HSE06's band edges, so the three aren't independent. Spin–orbit coupling is left out. Where an element has several sites, members may be on different ones. A value that isn't settled is left out, and the members' own records have further doubts. On 104 measured levels r²SCAN was 14% of the gap off on average, which passed our mark. It missed on 3d metals on a site and in Ge. On 105 measured levels HSE06 was 13% of the gap off on average, which passed our mark. It missed on 3d metals on a site, on interstitials and in Ge. On 98 measured levels DD-RSH-CAM was 16% of the gap off on average, which passed our mark. It missed on 3d metals on a site, on interstitials, in Ge, on single acceptors, on interstitial hydrogen and on 3d metals. The tests of the method as it's run here weren't blind: the calculation, and our rules for which values count, were refined after results on those cases had been seen, though nothing was fitted to them. In earlier blind tests against measurement, all three passed our mark on hydrogen and missed it on single donors, and r²SCAN passed it on 3d metals and missed it on single acceptors. A level in the gap is never negative, so the tally of signs says nothing here."], "members": [{"member": "La2O3 (Ia-3)", "note": "It isn't settled in r²SCAN.", "HSE06": 0.84, "DD-RSH-CAM": 1.41}, {"member": "La2O3 (P-3m1)", "r²SCAN": 1.04, "HSE06": 1.17, "DD-RSH-CAM": 1.68}, {"member": "LaAlO3 (R-3c)", "r²SCAN": 2.62, "HSE06": 3.0, "DD-RSH-CAM": 3.47}], "agreement": {"margin": 0.05, "all methods": {"on_each_member's_sign": {"agree": 3, "disagree": 0}, "on_each_pair's_order": {"agree": 3, "disagree": 0}}, "DD-RSH-CAM against HSE06": {"on_each_member's_sign": {"agree": 3, "disagree": 0}, "on_each_pair's_order": {"agree": 3, "disagree": 0}, "mean_difference": 0.517, "mean_absolute_difference_as_percent_of_the_mean_size": 30.9, "mean_absolute_difference_in_changes_between_members_as_percent_of_their_mean_size": 4.6}, "r²SCAN against HSE06": {"on_each_member's_sign": {"agree": 2, "disagree": 0}, "on_each_pair's_order": {"agree": 1, "disagree": 0}, "mean_difference": -0.255, "mean_absolute_difference_as_percent_of_the_mean_size": 12.2, "mean_absolute_difference_in_changes_between_members_as_percent_of_their_mean_size": 13.7}}}, {"quantity": "the acceptor level, at which it turns negative, in eV above the valence-band top", "methods_and_checks": ["Each member is one guest atom in a supercell at one k-point, corrected for the cell's size, and usually by a larger cell in r²SCAN, which in narrow gaps has four. With VASP its structures were searched for in PBEsol and relaxed in r²SCAN, with rVV10 where that is named. The hybrids HSE06 and DD-RSH-CAM, in our DFT code, start mainly from those and from each other's, and r²SCAN's levels are set against HSE06's band edges, so the three aren't independent. Spin–orbit coupling is left out. Where an element has several sites, members may be on different ones. A value that isn't settled is left out, and the members' own records have further doubts. On 104 measured levels r²SCAN was 14% of the gap off on average, which passed our mark. It missed on 3d metals on a site and in Ge. On 105 measured levels HSE06 was 13% of the gap off on average, which passed our mark. It missed on 3d metals on a site, on interstitials and in Ge. On 98 measured levels DD-RSH-CAM was 16% of the gap off on average, which passed our mark. It missed on 3d metals on a site, on interstitials, in Ge, on single acceptors, on interstitial hydrogen and on 3d metals. The tests of the method as it's run here weren't blind: the calculation, and our rules for which values count, were refined after results on those cases had been seen, though nothing was fitted to them. In earlier blind tests against measurement, all three passed our mark on hydrogen and missed it on single donors, and r²SCAN passed it on 3d metals and missed it on single acceptors. A level in the gap is never negative, so the tally of signs says nothing here."], "members": [{"member": "La2O3 (Ia-3)", "note": "It isn't settled in r²SCAN.", "HSE06": 4.32, "DD-RSH-CAM": 5.41}, {"member": "La2O3 (P-3m1)", "note": "It is (0/−2) in DD-RSH-CAM.", "r²SCAN": 4.59, "HSE06": 4.76, "DD-RSH-CAM": 5.58}, {"member": "LaAlO3 (R-3c)", "r²SCAN": 3.98, "HSE06": 3.98, "DD-RSH-CAM": 4.61}], "agreement": {"margin": 0.05, "all methods": {"on_each_member's_sign": {"agree": 3, "disagree": 0}, "on_each_pair's_order": {"agree": 3, "disagree": 0}}, "DD-RSH-CAM against HSE06": {"on_each_member's_sign": {"agree": 3, "disagree": 0}, "on_each_pair's_order": {"agree": 3, "disagree": 0}, "mean_difference": 0.847, "mean_absolute_difference_as_percent_of_the_mean_size": 19.4, "mean_absolute_difference_in_changes_between_members_as_percent_of_their_mean_size": 59.0}, "r²SCAN against HSE06": {"on_each_member's_sign": {"agree": 2, "disagree": 0}, "on_each_pair's_order": {"agree": 1, "disagree": 0}, "mean_difference": -0.085, "mean_absolute_difference_as_percent_of_the_mean_size": 1.9, "mean_absolute_difference_in_changes_between_members_as_percent_of_their_mean_size": 21.8}}}, {"quantity": "formation energy from the elements at 0 K, with the Fermi level in mid-gap, in eV", "methods_and_checks": ["The guest comes from its element at 0 K, and any atom that it replaces returns to its own, so no compound limits their chemical potentials. The Fermi level is in the middle of HSE06's gap, and each method has its own lowest charge there. The elements have r²SCAN's structures and magnetic orders in each method, but for weak moments and moves worth under 0.05 eV, and any change that r²SCAN found in a larger supercell is added in each. Unless it's noted otherwise, the r²SCAN and rev-vdW-DF2 values are VASP's, shifted by our DFT code's difference from it on single points in r²SCAN. The HSE06 value comes from the same code and supercells as its levels, with no dispersion forces. The rev-vdW-DF2 value comes from single points in VASP on r²SCAN's structures and spins, at each charge within 0.5 eV of the lowest in r²SCAN. HSE06's and rev-vdW-DF2's formation energies haven't been checked against measurements."], "members": [{"member": "La2O3 (Ia-3)", "note": "HSE06's value rests on elemental La and Ti, and a hybrid is poorly suited to a metal with partly filled d bands. The shift of VASP's values is 0.24 eV downwards.", "r²SCAN": 0.94, "HSE06": 0.88, "rev-vdW-DF2": 1.1}, {"member": "La2O3 (P-3m1)", "note": "HSE06's value rests on elemental La and Ti, and a hybrid is poorly suited to a metal with partly filled d bands. The shift of VASP's values is 0.27 eV downwards.", "r²SCAN": 0.72, "HSE06": 0.51, "rev-vdW-DF2": 0.9}, {"member": "LaAlO3 (R-3c)", "note": "The charge in mid-gap is +1 in r²SCAN, 0 in HSE06, +1 in rev-vdW-DF2. HSE06's value rests on elemental La and Ti, and a hybrid is poorly suited to a metal with partly filled d bands. The shift of VASP's values is 0.23 eV downwards.", "r²SCAN": 3.96, "HSE06": 3.54, "rev-vdW-DF2": 3.93}], "agreement": {"margin": 0.1, "all methods": {"on_each_member's_sign": {"agree": 3, "disagree": 0}, "on_each_pair's_order": {"agree": 3, "disagree": 0}}, "HSE06 against r²SCAN": {"on_each_member's_sign": {"agree": 3, "disagree": 0}, "on_each_pair's_order": {"agree": 3, "disagree": 0}, "mean_difference": -0.23, "mean_absolute_difference_as_percent_of_the_mean_size": 12.3, "mean_absolute_difference_in_changes_between_members_as_percent_of_their_mean_size": 11.1}, "rev-vdW-DF2 against r²SCAN": {"on_each_member's_sign": {"agree": 3, "disagree": 0}, "on_each_pair's_order": {"agree": 3, "disagree": 0}, "mean_difference": 0.103, "mean_absolute_difference_as_percent_of_the_mean_size": 6.6, "mean_absolute_difference_in_changes_between_members_as_percent_of_their_mean_size": 6.5}}}]}